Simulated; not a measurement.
{"material": "amorphous SiO₂/largely crystalline HfO₂ with an oxide layer of 75% V and 25% Sc", "family": "dipole layers between amorphous silica and largely crystalline hafnia", "design": {"dopant": "V", "codopant": "Sc", "share": 25}, "added_cations_1e14_per_cm2": {"Sc": 1.81, "V": 5.44}, "method": "Learned potentials made this structure. NEP89 quenched the two films, and PET-MAD relaxed them, and then, with every mass set to 25 u, melted the middle of the stack at 5000 K, held it at 3200 K for 4.5 ps, cooled it to 1400 K in 9 ps and then to 100 K, and relaxed it. r²SCAN at 500 eV (PAW, Γ point, dipole correction) then relaxed it for up to 12 steps, towards 0.12 eV/Å. Atoms tagged 0 stayed where the potentials put them, and those tagged 2 moved as one body. The undoped stacks' and crystalline oxides' values were calculated beforehand in the DFT code, with the same PAW files. A threshold shift is the vacuum step of a blank, which is the same stack with a layer of HfO₂, less this stack's.", "check_against_measurements": "This method missed its check: for six elements, differences between mean shifts were 0.32 V off, where 0.25 was allowed and predicting no change gives 0.44. That supports a large change's direction, and not its size. The other quantities are unchecked. Measured with Sc alone, in other stacks: −0.05 V for a whole film of its oxide, with fixed charge taken out (Adachi et al., ECS Transactions 11(4), 157, 2007). No measured shift was compared for V.", "limits": "There is no silicon channel, gate metal or fixed charge, and the layer was put at the interface by hand. The potentials have no explicit long-range electrostatics. PET-MAD's energies favour large dipoles more than r²SCAN's do, so it probably exaggerates differences between layers. The slab's free faces can set its gap. The melt's height is fixed by an assumed volume for each oxide, which the added thickness mostly repeats.", "note": "This is one small glass. Its step scatters from glass to glass by 0.6 to 1.2 V, depending on the layer, so only the mean of many is a prediction. A state's shares are as the DFT code divides it among the atoms, and another division would give other shares.", "zero_of_the_shifts": "The blank only adds HfO₂ to HfO₂, which should shift nothing, yet its vacuum step lies 0.26 ± 0.05 V from that of the stack with no layer, for an unknown cause. So the zero of these shifts is unsure by about that much, and those from the blank were mostly more negative than the measured ones. This layer's mean shift is negative from the blank and positive from the stack with no layer, so the calculation doesn't show which way it moves a threshold.", "threshold_shift_of_all_cells_V": {"mean": -0.127, "standard_error": 0.072, "cells": 121, "mean_from_the_stack_with_no_layer": 0.141}, "r2SCAN": {"vacuum_step_hafnia_less_silica_eV": 0.289, "slab_gap_eV": 1.304, "highest_filled_state_shares": {"Si": 0.0, "O": 0.95, "Hf": 0.05, "Sc": 0.0, "V": 0.0}, "lowest_empty_state_shares": {"Si": 0.01, "O": 0.26, "Hf": 0.0, "Sc": 0.0, "V": 0.72}, "threshold_shift_V": -1.89, "largest_force_left_eV_per_angstrom": 0.448, "dopants": {"Sc": {"effective_coordination_number": 4.01, "oxygen_bond_angstrom": 2.002, "share_of_its_oxygens_on_Si": 0.25, "share_of_its_oxygens_on_Hf": 0.38}, "V": {"effective_coordination_number": 3.85, "oxygen_bond_angstrom": 1.723, "share_of_its_oxygens_on_Si": 0.19, "share_of_its_oxygens_on_Hf": 0.62}}, "Si_O_Si_bridges": 43, "oxygens_on_one_Si": 10, "O_O_bonds": 0}, "structure_from_the_learned_potentials": {"cell_angstrom": [10.5, 10.5, 30.0], "elements": "Si Si Si Si O Si O O O O O O O O Si O Si O O O O Si Si O Si O Si Si O Si O Si O O Si O O Si Si O Si O O O Si O Si O O O O O O O O Si O O O Si O O O O O O Si O O O Si O O O O Hf Hf Hf O O Hf O Hf O Hf O O Hf O O Hf Hf O O Hf Hf O O Hf Hf O O O O Hf O O Hf O Hf O O Hf O O O O O O O Hf O O O O Hf Hf O O O O O Hf Hf O O O O O O O O Hf Hf O O O Sc O V V Sc O O V O O O V O O V O O O O O O O V", "tags": "10110101010010101001100110010000001010010001110011011111001011010101111012222222211112211112212111111122111221212121221211121121221112221212222211111111111111111111111111", "positions_angstrom": [[6.006, 8.948, 13.356], [0.029, 0.477, 6.454], [4.051, 1.308, 11.4], [1.3, 1.11, 10.074], [0.359, 4.674, 5.814], [9.174, 2.589, 11.195], [9.82, 3.483, 7.836], [8.296, 1.396, 11.842], [0.684, 6.24, 8.024], [6.863, 9.668, 12.172], [0.181, 1.954, 5.802], [3.672, 9.9, 8.106], [0.199, 7.444, 10.2], [10.15, 7.222, 5.825], [4.464, 3.851, 9.746], [7.643, 7.976, 5.903], [10.339, 6.085, 9.363], [6.54, 6.491, 7.701], [8.519, 3.264, 5.534], [4.57, 10.42, 10.617], [1.045, 8.248, 12.499], [5.299, 6.483, 8.713], [2.772, 0.63, 7.504], [7.722, 3.719, 17.477], [8.24, 10.299, 11.666], [7.267, 3.893, 7.756], [9.726, 9.904, 8.974], [1.847, 4.804, 11.14], [4.418, 3.445, 8.205], [9.18, 8.419, 6.33], [9.658, 9.838, 5.654], [4.358, 3.107, 6.635], [4.987, 6.878, 5.623], [2.139, 1.494, 8.732], [0.172, 3.666, 13.341], [1.559, 10.446, 6.662], [5.287, 7.661, 12.638], [0.732, 6.16, 6.394], [6.57, 6.749, 6.113], [5.093, 7.986, 9.397], [3.713, 6.039, 6.285], [9.44, 8.628, 7.949], [3.912, 6.239, 7.889], [4.839, 2.542, 10.627], [4.055, 9.246, 9.589], [2.397, 6.376, 11.45], [8.556, 4.02, 8.711], [9.779, 0.637, 7.898], [4.221, 1.626, 12.981], [6.81, 6.448, 15.984], [2.232, 6.563, 5.892], [0.069, 2.052, 10.543], [5.342, 5.254, 9.816], [7.777, 8.764, 17.103], [8.258, 3.188, 10.027], [6.696, 8.054, 16.088], [7.074, 5.351, 5.463], [8.817, 5.601, 9.034], [9.437, 3.738, 12.293], [9.993, 3.36, 6.225], [0.486, 4.932, 10.303], [2.417, 1.192, 11.221], [3.708, 4.437, 5.937], [0.615, 10.124, 9.822], [3.584, 1.677, 6.546], [1.564, 4.062, 12.528], [7.146, 3.866, 6.131], [2.945, 4.16, 10.211], [2.711, 8.619, 10.308], [8.561, 9.912, 10.115], [1.548, 7.801, 11.038], [5.812, 2.971, 5.901], [3.012, 0.247, 18.646], [0.743, 6.494, 24.484], [7.746, 6.493, 24.477], [4.246, 10.374, 23.007], [5.995, 2.539, 24.107], [7.745, 10.376, 23.008], [5.995, 4.01, 22.714], [9.497, 6.538, 22.522], [9.494, 2.539, 24.114], [9.062, 6.977, 12.99], [1.974, 1.205, 17.193], [7.765, 5.3, 20.901], [9.98, 9.148, 17.209], [5.996, 6.537, 22.521], [9.496, 4.01, 22.723], [6.178, 4.818, 16.826], [10.1, 8.635, 15.031], [5.539, 3.714, 15.357], [1.412, 7.071, 18.706], [7.746, 5.124, 23.004], [7.741, 3.687, 24.534], [2.593, 2.748, 18.605], [0.746, 5.126, 23.01], [6.1, 6.558, 20.358], [6.656, 3.101, 19.855], [6.786, 5.627, 18.722], [9.35, 6.669, 20.325], [0.574, 3.499, 19.021], [1.317, 8.816, 17.657], [4.463, 5.277, 20.669], [2.492, 1.29, 22.524], [2.494, 9.262, 22.723], [9.725, 0.982, 20.3], [0.845, 10.486, 20.926], [0.307, 0.402, 16.243], [0.743, 10.377, 23.01], [5.997, 1.287, 22.524], [4.193, 9.14, 18.142], [2.491, 6.541, 22.526], [5.236, 8.475, 16.58], [4.245, 5.125, 23.006], [1.058, 5.952, 16.966], [4.247, 6.491, 24.48], [0.64, 1.359, 18.752], [9.494, 9.261, 22.718], [4.246, 3.684, 24.533], [0.756, 6.896, 20.573], [5.996, 9.259, 22.717], [5.72, 1.352, 20.429], [5.655, 8.197, 19.299], [7.768, 7.939, 20.532], [0.745, 1.244, 24.485], [4.107, 2.7, 20.435], [7.36, 9.381, 19.147], [2.495, 2.538, 24.11], [9.76, 7.62, 18.548], [7.744, 8.935, 24.535], [0.742, 8.936, 24.535], [3.279, 7.586, 18.838], [0.008, 4.732, 14.547], [2.408, 1.299, 20.346], [2.494, 7.789, 24.111], [4.246, 8.934, 24.534], [0.745, 3.687, 24.537], [9.166, 10.259, 18.725], [7.745, 1.244, 24.484], [4.174, 0.17, 20.944], [4.244, 1.242, 24.479], [2.495, 4.011, 22.721], [9.494, 1.29, 22.528], [5.996, 7.787, 24.107], [9.494, 7.788, 24.108], [0.801, 3.216, 16.858], [3.246, 10.088, 16.224], [9.1, 2.725, 19.518], [0.235, 0.322, 14.309], [2.66, 4.481, 15.295], [3.471, 0.242, 14.667], [7.891, 4.034, 19.171], [4.054, 3.34, 14.254], [7.663, 0.288, 20.761], [2.084, 5.004, 19.361], [9.98, 8.198, 13.37], [0.274, 2.159, 13.833], [9.65, 5.016, 19.162], [4.314, 4.962, 12.922], [3.644, 4.206, 19.429], [4.483, 4.564, 18.031], [9.409, 9.821, 12.737], [3.895, 6.572, 12.825], [5.852, 0.184, 18.765], [2.097, 10.296, 13.838], [4.868, 9.879, 14.01], [3.096, 1.852, 15.4], [7.023, 8.59, 14.558], [3.128, 7.002, 14.13], [0.909, 2.727, 20.803], [1.148, 4.636, 15.931]]}, "structure_after_r2SCAN": {"cell_angstrom": [10.5, 10.5, 30.0], "elements": "Si Si Si Si O Si O O O O O O O O Si O Si O O O O Si Si O Si O Si Si O Si O Si O O Si O O Si Si O Si O O O Si O Si O O O O O O O O Si O O O Si O O O O O O Si O O O Si O O O O Hf Hf Hf O O Hf O Hf O Hf O O Hf O O Hf Hf O O Hf Hf O O Hf Hf O O O O Hf O O Hf O Hf O O Hf O O O O O O O Hf O O O O Hf Hf O O O O O Hf Hf O O O O O O O O Hf Hf O O O Sc O V V Sc O O V O O O V O O V O O O O O O O V", "tags": "10110101010010101001100110010000001010010001110011011111001011010101111012222222211112211112212111111122111221212121221211121121221112221212222211111111111111111111111111", "positions_angstrom": [[6.288, 8.626, 13.327], [0.029, 0.477, 6.454], [4.141, 1.251, 11.341], [1.333, 1.077, 10.086], [0.359, 4.674, 5.814], [9.178, 2.492, 11.222], [9.82, 3.483, 7.836], [8.285, 1.266, 11.794], [0.684, 6.24, 8.024], [6.998, 9.36, 12.063], [0.181, 1.954, 5.802], [3.672, 9.9, 8.106], [0.254, 7.404, 10.216], [10.15, 7.222, 5.825], [4.465, 3.841, 9.744], [7.643, 7.976, 5.903], [10.351, 6.06, 9.374], [6.54, 6.491, 7.701], [8.519, 3.264, 5.534], [4.638, 10.374, 10.56], [1.151, 8.265, 12.472], [5.299, 6.483, 8.713], [2.772, 0.63, 7.504], [8.506, 3.181, 17.357], [8.313, 10.164, 11.659], [7.267, 3.893, 7.756], [9.726, 9.904, 8.974], [1.832, 4.726, 11.137], [4.418, 3.445, 8.205], [9.18, 8.419, 6.33], [9.658, 9.838, 5.654], [4.358, 3.107, 6.635], [4.987, 6.878, 5.623], [2.139, 1.494, 8.732], [0.298, 3.36, 13.372], [1.559, 10.446, 6.662], [5.377, 7.431, 12.679], [0.732, 6.16, 6.394], [6.57, 6.749, 6.113], [5.137, 7.987, 9.36], [3.713, 6.039, 6.285], [9.44, 8.628, 7.949], [3.912, 6.239, 7.889], [4.876, 2.518, 10.57], [4.083, 9.217, 9.562], [2.422, 6.283, 11.476], [8.556, 4.02, 8.711], [9.779, 0.637, 7.898], [4.486, 1.458, 12.889], [7.299, 6.041, 15.982], [2.232, 6.563, 5.892], [0.084, 1.99, 10.548], [5.335, 5.253, 9.813], [8.363, 8.328, 16.906], [8.317, 3.192, 10.052], [7.212, 7.652, 15.978], [7.074, 5.351, 5.463], [8.817, 5.601, 9.034], [9.482, 3.522, 12.419], [9.993, 3.36, 6.225], [0.476, 4.883, 10.291], [2.495, 1.159, 11.192], [3.708, 4.437, 5.937], [0.644, 10.097, 9.792], [3.584, 1.677, 6.546], [1.573, 3.938, 12.487], [7.146, 3.866, 6.131], [2.94, 4.123, 10.188], [2.765, 8.543, 10.274], [8.576, 9.853, 10.082], [1.627, 7.728, 11.039], [5.812, 2.971, 5.901], [3.768, -0.307, 18.481], [1.523, 5.686, 24.395], [8.527, 5.686, 24.388], [5.026, 9.567, 22.917], [6.776, 1.731, 24.018], [8.526, 9.569, 22.919], [6.776, 3.202, 22.625], [10.278, 5.73, 22.432], [10.275, 1.731, 24.024], [9.449, 6.586, 12.884], [2.576, 0.653, 17.14], [8.509, 4.558, 20.796], [10.494, 8.754, 17.086], [6.777, 5.73, 22.432], [10.276, 3.202, 22.634], [6.927, 4.295, 16.754], [10.422, 8.324, 14.901], [6.078, 3.369, 15.256], [2.106, 6.65, 18.609], [8.526, 4.317, 22.915], [8.522, 2.879, 24.445], [3.322, 2.192, 18.512], [1.526, 4.319, 22.92], [6.833, 5.847, 20.329], [7.408, 2.375, 19.637], [7.56, 4.993, 18.658], [10.069, 6.08, 20.289], [1.334, 2.964, 19.038], [1.79, 8.342, 17.61], [5.232, 4.538, 20.599], [3.272, 0.482, 22.435], [3.275, 8.455, 22.634], [10.457, 0.374, 20.245], [1.578, 9.823, 20.81], [0.854, -0.028, 16.124], [1.524, 9.569, 22.921], [6.778, 0.479, 22.435], [5.06, 8.636, 18.266], [3.272, 5.733, 22.437], [5.775, 8.17, 16.48], [5.026, 4.318, 22.916], [1.582, 5.501, 16.931], [5.028, 5.684, 24.391], [1.372, 0.792, 18.729], [10.275, 8.453, 22.629], [5.027, 2.876, 24.443], [1.441, 6.569, 20.434], [6.777, 8.451, 22.628], [6.488, 0.65, 20.368], [6.474, 7.461, 19.182], [8.426, 7.229, 20.675], [1.525, 0.436, 24.396], [4.877, 1.98, 20.315], [8.241, 8.595, 19.163], [3.276, 1.731, 24.021], [10.066, 7.291, 18.597], [8.524, 8.127, 24.445], [1.523, 8.129, 24.446], [3.952, 7.109, 18.753], [0.217, 4.263, 14.713], [3.161, 0.631, 20.281], [3.274, 6.981, 24.022], [5.026, 8.126, 24.445], [1.526, 2.879, 24.448], [9.767, 9.888, 18.56], [8.526, 0.436, 24.394], [4.94, -0.601, 20.79], [5.025, 0.434, 24.39], [3.276, 3.204, 22.632], [10.275, 0.482, 22.438], [6.776, 6.98, 24.018], [10.275, 6.98, 24.018], [1.387, 2.734, 16.879], [3.518, 9.59, 15.954], [9.896, 2.208, 19.568], [0.682, -0.024, 14.19], [2.961, 4.046, 15.111], [3.881, -0.058, 14.578], [8.617, 3.409, 19.086], [4.518, 3.041, 14.245], [8.476, -0.464, 20.728], [2.853, 4.458, 19.321], [10.059, 7.984, 13.276], [0.5, 1.813, 13.681], [10.459, 4.508, 19.082], [4.449, 4.734, 12.886], [4.366, 3.558, 19.314], [5.239, 3.978, 17.947], [9.487, 9.64, 12.68], [3.987, 6.329, 12.847], [6.703, -0.528, 18.756], [2.542, 10.144, 13.601], [5.398, 9.733, 14.054], [3.674, 1.486, 15.446], [7.419, 8.111, 14.377], [3.235, 6.686, 14.178], [1.731, 2.114, 20.778], [1.536, 4.165, 15.93]]}, "run_times": ["melt and quench of 2 cells with the learned potential PET-MAD, 64 runs (170 atoms): 3,135 to 6,532 s each on 4 vCPUs (AMD EPYC).", "r²SCAN relaxation, 127 runs (170 atoms): 95 to 1,466 s each on 16 vCPUs (AMD EPYC, Intel Xeon).", "HSE06 single point, 4 runs (170 atoms): 606 to 835 s each on 16 vCPUs (AMD EPYC)."]}